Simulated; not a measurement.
{"formula": "Ba3MgNb2O9", "space_group": "P-3m1", "property": "large polarons", "method": {"name": "r²SCAN, by Fröhlich's model and Feynman's solution of it, from the band masses, the Born charges and the vibrations at Γ", "program": "dft", "known_error": "In our tests on six simple semiconductors and halides, the electrons' coupling lay within 20% of the value that follows from measurements in five (listed by Devreese, arXiv:cond-mat/0004497) and was half of it in CuCl (whose measured phonon we took from memory), and holes, edges of d or f bands and compounds of Pb, Bi or Po weren't tested."}, "notes": ["Masses are in electron masses, at the polar phonons' energy from each band edge, and α is the Fröhlich coupling. The model leaves out short-range forces, which can trap a carrier whatever its α.", "The remaining notes are on the crystal's structure and ground state.", "In a wide-gap oxide of Ti, V, Nb, Ta, Mo or W, the gap in r²SCAN is typically 0 to 15% below the measured edge of absorption, by our tests."], "structure": {"cell": {"a": 5.785, "c": 7.1}, "sites": [["Ba", "1a", 0, 0, 0], ["Ba", "2d", "1/3", "2/3", 0.3331], ["Mg", "1b", 0, 0, 0.5], ["Nb", "2d", "1/3", "2/3", 0.8212], ["O", "3e", 0.5, 0, 0], ["O", "6i", 0.1718, 0.8282, 0.6745]], "relaxed_in": "r²SCAN", "starting_structure": "a measured one from the Crystallography Open Database"}, "values": {"electron_frohlich_coupling": 2.7, "electron_polaron_binding_meV": 198, "electron_polaron_mass_m_e": 1.9, "hole_frohlich_coupling": 3.98, "hole_polaron_binding_meV": 298, "hole_polaron_mass_m_e": null, "mean_longitudinal_polar_phonon_meV": 71}, "ground_state": {"method": "r²SCAN", "program": "dft", "energy_above_hull_meV_per_atom": 0, "magnetic_order": "none"}, "notes_on_the_results": {"notes": ["ε∞ is 4.49 and ε₀ is 39.1, and 1/ε∞ − 1/ε₀, as a mean over directions, is 0.197. The longitudinal polar modes that screen most lie between 55 and 89 meV.", "Electrons, at Γ: the conductivity mass is 1.1, and α uses ⟨√m⟩² = 0.95. Summed over the polar modes, α is 2.70, and with a mean phonon of 70 meV the length √(ħ/2mω) is 7.5 Å. The polaron is bound by 198 meV, and its mass is 1.9.", "Holes, at A: the conductivity mass is 2.1, and α uses ⟨√m⟩² = 2.1, over 3 bands. Summed over the polar modes, α is 3.98, and with a mean phonon of 71 meV the length √(ħ/2mω) is 5.1 Å. The polaron is bound by 298 meV, and its mass is 5.4. The bands' mixing, which is left out, would make the polaron heavier. By direction and band, the masses run from about 0.91 to 36 or more, so one mass stands for them only roughly. So heavy a carrier, with so short a length, may really be a small polaron, which this model doesn't describe. Many carriers would lie further from the edge than the band was followed, so the conductivity mass and the polaron's mass are rough. The band is no ellipsoid, and by a rough estimate its warping could change the polaron's mass by over a fifth. So the polaron's mass counts as no value.", "Each band within 0.12 eV of an edge is calculated out to 0.4 Å⁻¹ from it, and interpolated smoothly between the calculated directions. The conductivity mass is from the carriers' mean squared speed in those bands, by Boltzmann's weights. Their kT is set to two fifths of the phonons' energy, so that a parabolic band's current would be carried at that energy.", "For the coupling and the range of masses, a band is taken as a parabola in each direction, which understates α and the polaron's mass where it flattens further out. Where it doesn't reach the phonons' energy, the parabola is fitted where it comes nearest to that, and is rough. In the coupling, a split-off band counts by its Boltzmann factor at 300 K, or is left out if it's over 0.04 eV away and flat in some direction. A polaron's mass is the conductivity mass times the factor that Feynman's whole solution gives for the ellipsoid that best fits its band."]}, "run_times": {"this_property": ["r²SCAN DFPT Γ-point phonons, permittivity and Born charges with their ground state (15 atoms, 4×4×4 k-mesh, 4×4×4 k-mesh for the density and further k-points of its own for the field's response): 44 s on 16 vCPUs (Intel Xeon).", "r²SCAN single point with band energies, 2 runs (15 atoms, 4×4×4 k-mesh, bands at 56 k-points): 18 to 19 s each on 4 vCPUs (AMD EPYC).", "Together these used 14 vCPU-minutes."]}}